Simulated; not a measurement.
{"series": "Ti on B's site in different crystals, at a charge of +1, as a scatterer of heat", "what_changes": "the host, in order of its own conductivity", "about": "These values are gathered from the members' own records, and the series may have further members that aren't given here. A pair of members is compared in the methods that have both. The methods disagree on it if two put it in opposite orders, each by more than any stated margin, and it's otherwise too close to tell if one is within that margin. Signs are counted likewise. A percentage is null where the mean size is within the margin. Agreement between methods doesn't show that they're right.", "quantities": [{"quantity": "the thermal resistivity that 1e20 defects per cm³ add at 300 K, in m K/kW", "methods_and_checks": ["Each value is from VASP's force constants in that method, our T-matrix for one defect, and phono3py's Boltzmann equation, with our own sum over the three lowest branches. HSE06 and PBEsol take part of their force constants from r²SCAN, so the three aren't independent. Scattering by free carriers is left out, and for dopants that give them the measured added resistivity is typically four times r²SCAN's. For other impurities r²SCAN's is typically off by a factor of 1.6, either way. Both missed our pass mark of 1.5. Defects nearly always lower the conductivity, so the tally of signs says little here."], "members": [{"member": "BP", "note": "In r²SCAN the guest has moved 0.8 Å off the site of the B that it replaces, so it isn't a plain substitution.", "r²SCAN": 5.0, "HSE06": 4.77, "PBEsol": 5.01}, {"member": "cubic BN", "r²SCAN": 2.02, "HSE06": 1.9, "PBEsol": 1.97}], "agreement": {"all methods": {"on_each_member's_sign": {"agree": 2, "disagree": 0}, "on_each_pair's_order": {"agree": 1, "disagree": 0}}, "HSE06 against r²SCAN": {"on_each_member's_sign": {"agree": 2, "disagree": 0}, "on_each_pair's_order": {"agree": 1, "disagree": 0}, "mean_difference": -0.175, "mean_absolute_difference_as_percent_of_the_mean_size": 5.0, "mean_absolute_difference_in_changes_between_members_as_percent_of_their_mean_size": 3.7}, "PBEsol against r²SCAN": {"on_each_member's_sign": {"agree": 2, "disagree": 0}, "on_each_pair's_order": {"agree": 1, "disagree": 0}, "mean_difference": -0.02, "mean_absolute_difference_as_percent_of_the_mean_size": 0.9, "mean_absolute_difference_in_changes_between_members_as_percent_of_their_mean_size": 2.0}}}, {"quantity": "the fall in the conductivity, as a mean over directions, at 300 K with 1e20 defects per cm³, in per cent", "methods_and_checks": ["Each value is from VASP's force constants in that method, our T-matrix for one defect, and phono3py's Boltzmann equation, with our own sum over the three lowest branches. HSE06 and PBEsol take part of their force constants from r²SCAN, so the three aren't independent. Scattering by free carriers is left out, and for dopants that give them the measured added resistivity is typically four times r²SCAN's. For other impurities r²SCAN's is typically off by a factor of 1.6, either way. Both missed our pass mark of 1.5. Defects nearly always lower the conductivity, so the tally of signs says little here."], "members": [{"member": "BP", "note": "In r²SCAN the guest has moved 0.8 Å off the site of the B that it replaces, so it isn't a plain substitution.", "r²SCAN": 69.3, "HSE06": 71.0, "PBEsol": 70.4}, {"member": "cubic BN", "r²SCAN": 61.5, "HSE06": 62.6, "PBEsol": 62.5}], "agreement": {"margin": 1.0, "all methods": {"on_each_member's_sign": {"agree": 2, "disagree": 0}, "on_each_pair's_order": {"agree": 1, "disagree": 0}}, "HSE06 against r²SCAN": {"on_each_member's_sign": {"agree": 2, "disagree": 0}, "on_each_pair's_order": {"agree": 1, "disagree": 0}, "mean_difference": 1.4, "mean_absolute_difference_as_percent_of_the_mean_size": 2.1, "mean_absolute_difference_in_changes_between_members_as_percent_of_their_mean_size": 7.7}, "PBEsol against r²SCAN": {"on_each_member's_sign": {"agree": 2, "disagree": 0}, "on_each_pair's_order": {"agree": 1, "disagree": 0}, "mean_difference": 1.05, "mean_absolute_difference_as_percent_of_the_mean_size": 1.6, "mean_absolute_difference_in_changes_between_members_as_percent_of_their_mean_size": 1.3}}}, {"quantity": "the guest's mean stiffness against being moved alone, as a change in per cent from that of the atom that it replaces", "methods_and_checks": ["Each value is from VASP's force constants in that method, our T-matrix for one defect, and phono3py's Boltzmann equation, with our own sum over the three lowest branches. HSE06 and PBEsol take part of their force constants from r²SCAN, so the three aren't independent. Scattering by free carriers is left out, and for dopants that give them the measured added resistivity is typically four times r²SCAN's. For other impurities r²SCAN's is typically off by a factor of 1.6, either way. Both missed our pass mark of 1.5."], "members": [{"member": "BP", "note": "In r²SCAN the guest has moved 0.8 Å off the site of the B that it replaces, so it isn't a plain substitution.", "r²SCAN": 0.0, "HSE06": -4.0, "PBEsol": -5.0}, {"member": "cubic BN", "r²SCAN": 22.0, "HSE06": 16.0, "PBEsol": 17.0}], "agreement": {"margin": 2.0, "all methods": {"on_each_member's_sign": {"agree": 1, "disagree": 0, "too_close_to_tell": 1}, "on_each_pair's_order": {"agree": 1, "disagree": 0}}, "HSE06 against r²SCAN": {"on_each_member's_sign": {"agree": 1, "disagree": 0, "too_close_to_tell": 1}, "on_each_pair's_order": {"agree": 1, "disagree": 0}, "mean_difference": -5.0, "mean_absolute_difference_as_percent_of_the_mean_size": 45.5, "mean_absolute_difference_in_changes_between_members_as_percent_of_their_mean_size": 9.1}, "PBEsol against r²SCAN": {"on_each_member's_sign": {"agree": 1, "disagree": 0, "too_close_to_tell": 1}, "on_each_pair's_order": {"agree": 1, "disagree": 0}, "mean_difference": -5.0, "mean_absolute_difference_as_percent_of_the_mean_size": 45.5, "mean_absolute_difference_in_changes_between_members_as_percent_of_their_mean_size": 0.0}}}]}